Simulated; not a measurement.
{"series": "On InF₃(01-12), a reagent hands one Br to one In atom, and leaves with one of the surface's halogen atoms", "what_changes": "the reagent", "about": "These values are gathered from the members' own records, and the series may have further members that aren't given here. A pair of members is compared in the methods that have both. The methods disagree on it if two put it in opposite orders, each by more than any stated margin, and it's otherwise too close to tell if one is within that margin. Signs are counted likewise. A percentage is null where the mean size is within the margin. Agreement between methods doesn't show that they're right.", "quantities": [{"quantity": "the barrier from the lowest earlier minimum on the surface to the saddle, in eV", "methods_and_checks": ["A model of a step in thermal atomic layer etching. Materials and reagents are varied systematically, so this pair needn't be a known or workable etch. A star marks what is bound to the surface. Each gas is the one written molecule, though some would condense or form dimers, as those of Al and Ga do strongly. Plane-wave PAW DFT on slabs in the DFT code, with no zero-point terms. A learned potential proposed the structures, r²SCAN+rVV10 converged them, and any other method is a single point on those. This sort missed our check against the temperatures at which chlorosilanes begin to exchange Cl for F on fluoride powders, which tests only an order. Over 14 cases, the path's highest point over the free reagent in r²SCAN+rVV10 put 16 of 22 like pairs (73%) in the measured order, where the mark was 75% and chance gives 50%. No other reagent or sort of surface was tested. Si(CH₃)₄, which doesn't react, lay above SiCl₄ on 5 of the 5 fluorides that have both values, where the mark was 5 of 6. No single step's measured barrier was found. RPBE has no dispersion term, so can put a state that dispersion binds, as it does a large adsorbed molecule, far too high. The methods' agreement is therefore also counted without it. A search with twice the effort and another seed led DFT to a highest saddle or a product over 0.1 eV lower in 8 of 28 repeated cases (by up to 1.19 eV), and to another sort of outcome in 3. On bare oxides alone, it found a lower one in 4 of 7. "], "members": [{"member": "BBr₃", "note": "F* + BBr₃ → Br* + BFBr₂. B goes to a bridging F of the same In atom. The path rises with no saddle."}, {"member": "HBr", "note": "F* + HBr → Br* + HF. H goes to a bridging F of the same In atom.", "r²SCAN+rVV10": 0.12, "HSE06-D3(BJ)": 0.11, "rev-vdW-DF2": 0.09, "RPBE": 0.07, "ωB97M-V": 0.17}, {"member": "SiBr₄", "note": "F* + SiBr₄ → Br* + SiFBr₃. Si goes to a bridging F of the same In atom.", "r²SCAN+rVV10": 0.28, "HSE06-D3(BJ)": 0.33, "rev-vdW-DF2": 0.28, "RPBE": 0.58, "ωB97M-V": 0.28}], "agreement": {"margin": 0.03, "all methods but RPBE": {"on_each_member's_sign": {"agree": 2, "disagree": 0}, "on_each_pair's_order": {"agree": 1, "disagree": 0}}, "all methods": {"on_each_member's_sign": {"agree": 2, "disagree": 0}, "on_each_pair's_order": {"agree": 1, "disagree": 0}}, "HSE06-D3(BJ) against r²SCAN+rVV10": {"on_each_member's_sign": {"agree": 2, "disagree": 0}, "on_each_pair's_order": {"agree": 1, "disagree": 0}, "mean_difference": 0.02, "mean_absolute_difference_as_percent_of_the_mean_size": 15.0, "mean_absolute_difference_in_changes_between_members_as_percent_of_their_mean_size": 37.5}, "rev-vdW-DF2 against r²SCAN+rVV10": {"on_each_member's_sign": {"agree": 2, "disagree": 0}, "on_each_pair's_order": {"agree": 1, "disagree": 0}, "mean_difference": -0.015, "mean_absolute_difference_as_percent_of_the_mean_size": 7.5, "mean_absolute_difference_in_changes_between_members_as_percent_of_their_mean_size": 18.7}, "ωB97M-V against r²SCAN+rVV10": {"on_each_member's_sign": {"agree": 2, "disagree": 0}, "on_each_pair's_order": {"agree": 1, "disagree": 0}, "mean_difference": 0.025, "mean_absolute_difference_as_percent_of_the_mean_size": 12.5, "mean_absolute_difference_in_changes_between_members_as_percent_of_their_mean_size": 31.3}, "RPBE against r²SCAN+rVV10": {"on_each_member's_sign": {"agree": 2, "disagree": 0}, "on_each_pair's_order": {"agree": 1, "disagree": 0}, "mean_difference": 0.125, "mean_absolute_difference_as_percent_of_the_mean_size": 87.5, "mean_absolute_difference_in_changes_between_members_as_percent_of_their_mean_size": 218.7}}}, {"quantity": "the largest rise on the whole way from the reactants to the products, any desorption included, in eV", "methods_and_checks": ["A model of a step in thermal atomic layer etching. Materials and reagents are varied systematically, so this pair needn't be a known or workable etch. A star marks what is bound to the surface. Each gas is the one written molecule, though some would condense or form dimers, as those of Al and Ga do strongly. Plane-wave PAW DFT on slabs in the DFT code, with no zero-point terms. A learned potential proposed the structures, r²SCAN+rVV10 converged them, and any other method is a single point on those. This sort missed our check against the temperatures at which chlorosilanes begin to exchange Cl for F on fluoride powders, which tests only an order. Over 14 cases, the path's highest point over the free reagent in r²SCAN+rVV10 put 16 of 22 like pairs (73%) in the measured order, where the mark was 75% and chance gives 50%. No other reagent or sort of surface was tested. Si(CH₃)₄, which doesn't react, lay above SiCl₄ on 5 of the 5 fluorides that have both values, where the mark was 5 of 6. No single step's measured barrier was found. RPBE has no dispersion term, so can put a state that dispersion binds, as it does a large adsorbed molecule, far too high. The methods' agreement is therefore also counted without it. A search with twice the effort and another seed led DFT to a highest saddle or a product over 0.1 eV lower in 8 of 28 repeated cases (by up to 1.19 eV), and to another sort of outcome in 3. On bare oxides alone, it found a lower one in 4 of 7. "], "members": [{"member": "BBr₃", "note": "F* + BBr₃ → Br* + BFBr₂. B goes to a bridging F of the same In atom. A rearrangement probably hides the desorption's cost, so it may be far too low. In r²SCAN+rVV10 it is the leaving molecule's desorption (with any later settling of the surface), after the exchange, from the most strongly bound state that a separate search found, into which no path was calculated. Along the path alone it's 0.43 eV. No saddle was found on its path. Its own record lists a doubt.", "r²SCAN+rVV10": 1.47, "HSE06-D3(BJ)": 1.5, "rev-vdW-DF2": 1.29, "RPBE": 0.54, "ωB97M-V": 1.43}, {"member": "HBr", "note": "F* + HBr → Br* + HF. H goes to a bridging F of the same In atom. In r²SCAN+rVV10 it is the leaving molecule's desorption (with any later settling of the surface), after the exchange, from the most strongly bound state that a separate search found, into which no path was calculated. Along the path alone it's 0.65 eV.", "r²SCAN+rVV10": 1.18, "HSE06-D3(BJ)": 1.06, "rev-vdW-DF2": 1.05, "RPBE": 0.71, "ωB97M-V": 1.03}, {"member": "SiBr₄", "note": "F* + SiBr₄ → Br* + SiFBr₃. Si goes to a bridging F of the same In atom. In r²SCAN+rVV10 it is the leaving molecule's desorption (with any later settling of the surface), after the exchange, from the most strongly bound state that a separate search found, into which no path was calculated. Along the path alone it's 0.28 eV.", "r²SCAN+rVV10": 0.57, "HSE06-D3(BJ)": 0.56, "rev-vdW-DF2": 0.38, "RPBE": 0.94, "ωB97M-V": 0.55}], "agreement": {"margin": 0.03, "all methods but RPBE": {"on_each_member's_sign": {"agree": 3, "disagree": 0}, "on_each_pair's_order": {"agree": 3, "disagree": 0}}, "all methods": {"on_each_member's_sign": {"agree": 3, "disagree": 0}, "on_each_pair's_order": {"agree": 0, "disagree": 3}}, "HSE06-D3(BJ) against r²SCAN+rVV10": {"on_each_member's_sign": {"agree": 3, "disagree": 0}, "on_each_pair's_order": {"agree": 3, "disagree": 0}, "mean_difference": -0.0333, "mean_absolute_difference_as_percent_of_the_mean_size": 5.0, "mean_absolute_difference_in_changes_between_members_as_percent_of_their_mean_size": 16.7}, "rev-vdW-DF2 against r²SCAN+rVV10": {"on_each_member's_sign": {"agree": 3, "disagree": 0}, "on_each_pair's_order": {"agree": 3, "disagree": 0}, "mean_difference": -0.167, "mean_absolute_difference_as_percent_of_the_mean_size": 15.5, "mean_absolute_difference_in_changes_between_members_as_percent_of_their_mean_size": 6.7}, "ωB97M-V against r²SCAN+rVV10": {"on_each_member's_sign": {"agree": 3, "disagree": 0}, "on_each_pair's_order": {"agree": 3, "disagree": 0}, "mean_difference": -0.07, "mean_absolute_difference_as_percent_of_the_mean_size": 6.5, "mean_absolute_difference_in_changes_between_members_as_percent_of_their_mean_size": 14.4}, "RPBE against r²SCAN+rVV10": {"on_each_member's_sign": {"agree": 3, "disagree": 0}, "on_each_pair's_order": {"agree": 0, "disagree": 3}, "mean_difference": -0.343, "mean_absolute_difference_as_percent_of_the_mean_size": 55.0, "mean_absolute_difference_in_changes_between_members_as_percent_of_their_mean_size": 144.4}}}, {"quantity": "the saddle's energy from the gas, in eV", "methods_and_checks": ["A model of a step in thermal atomic layer etching. Materials and reagents are varied systematically, so this pair needn't be a known or workable etch. A star marks what is bound to the surface. Each gas is the one written molecule, though some would condense or form dimers, as those of Al and Ga do strongly. Plane-wave PAW DFT on slabs in the DFT code, with no zero-point terms. A learned potential proposed the structures, r²SCAN+rVV10 converged them, and any other method is a single point on those. This sort missed our check against the temperatures at which chlorosilanes begin to exchange Cl for F on fluoride powders, which tests only an order. Over 14 cases, the path's highest point over the free reagent in r²SCAN+rVV10 put 16 of 22 like pairs (73%) in the measured order, where the mark was 75% and chance gives 50%. No other reagent or sort of surface was tested. Si(CH₃)₄, which doesn't react, lay above SiCl₄ on 5 of the 5 fluorides that have both values, where the mark was 5 of 6. No single step's measured barrier was found. RPBE has no dispersion term, so can put a state that dispersion binds, as it does a large adsorbed molecule, far too high. The methods' agreement is therefore also counted without it. A search with twice the effort and another seed led DFT to a highest saddle or a product over 0.1 eV lower in 8 of 28 repeated cases (by up to 1.19 eV), and to another sort of outcome in 3. On bare oxides alone, it found a lower one in 4 of 7. "], "members": [{"member": "BBr₃", "note": "F* + BBr₃ → Br* + BFBr₂. B goes to a bridging F of the same In atom. The path rises with no saddle."}, {"member": "HBr", "note": "F* + HBr → Br* + HF. H goes to a bridging F of the same In atom.", "r²SCAN+rVV10": -0.3, "HSE06-D3(BJ)": -0.23, "rev-vdW-DF2": -0.23, "RPBE": 0.19, "ωB97M-V": -0.19}, {"member": "SiBr₄", "note": "F* + SiBr₄ → Br* + SiFBr₃. Si goes to a bridging F of the same In atom.", "r²SCAN+rVV10": -0.23, "HSE06-D3(BJ)": -0.23, "rev-vdW-DF2": -0.09, "RPBE": 0.94, "ωB97M-V": -0.21}], "agreement": {"margin": 0.03, "all methods but RPBE": {"on_each_member's_sign": {"agree": 2, "disagree": 0}, "on_each_pair's_order": {"agree": 0, "disagree": 0, "too_close_to_tell": 1}}, "all methods": {"on_each_member's_sign": {"agree": 0, "disagree": 2}, "on_each_pair's_order": {"agree": 0, "disagree": 0, "too_close_to_tell": 1}}, "HSE06-D3(BJ) against r²SCAN+rVV10": {"on_each_member's_sign": {"agree": 2, "disagree": 0}, "on_each_pair's_order": {"agree": 0, "disagree": 0, "too_close_to_tell": 1}, "mean_difference": 0.035, "mean_absolute_difference_as_percent_of_the_mean_size": 13.2, "mean_absolute_difference_in_changes_between_members_as_percent_of_their_mean_size": 100.0}, "rev-vdW-DF2 against r²SCAN+rVV10": {"on_each_member's_sign": {"agree": 2, "disagree": 0}, "on_each_pair's_order": {"agree": 1, "disagree": 0}, "mean_difference": 0.105, "mean_absolute_difference_as_percent_of_the_mean_size": 39.6, "mean_absolute_difference_in_changes_between_members_as_percent_of_their_mean_size": 100.0}, "ωB97M-V against r²SCAN+rVV10": {"on_each_member's_sign": {"agree": 2, "disagree": 0}, "on_each_pair's_order": {"agree": 0, "disagree": 0, "too_close_to_tell": 1}, "mean_difference": 0.065, "mean_absolute_difference_as_percent_of_the_mean_size": 24.5, "mean_absolute_difference_in_changes_between_members_as_percent_of_their_mean_size": 128.6}, "RPBE against r²SCAN+rVV10": {"on_each_member's_sign": {"agree": 0, "disagree": 2}, "on_each_pair's_order": {"agree": 1, "disagree": 0}, "mean_difference": 0.83, "mean_absolute_difference_as_percent_of_the_mean_size": 313.2, "mean_absolute_difference_in_changes_between_members_as_percent_of_their_mean_size": 971.4}}}, {"quantity": "the adsorption energy, in eV", "methods_and_checks": ["A model of a step in thermal atomic layer etching. Materials and reagents are varied systematically, so this pair needn't be a known or workable etch. A star marks what is bound to the surface. Each gas is the one written molecule, though some would condense or form dimers, as those of Al and Ga do strongly. Plane-wave PAW DFT on slabs in the DFT code, with no zero-point terms. A learned potential proposed the structures, r²SCAN+rVV10 converged them, and any other method is a single point on those. This sort missed our check against the temperatures at which chlorosilanes begin to exchange Cl for F on fluoride powders, which tests only an order. Over 14 cases, the path's highest point over the free reagent in r²SCAN+rVV10 put 16 of 22 like pairs (73%) in the measured order, where the mark was 75% and chance gives 50%. No other reagent or sort of surface was tested. Si(CH₃)₄, which doesn't react, lay above SiCl₄ on 5 of the 5 fluorides that have both values, where the mark was 5 of 6. No single step's measured barrier was found. RPBE has no dispersion term, so can put a state that dispersion binds, as it does a large adsorbed molecule, far too high. The methods' agreement is therefore also counted without it. A search with twice the effort and another seed led DFT to a highest saddle or a product over 0.1 eV lower in 8 of 28 repeated cases (by up to 1.19 eV), and to another sort of outcome in 3. On bare oxides alone, it found a lower one in 4 of 7. "], "members": [{"member": "BBr₃", "note": "F* + BBr₃ → Br* + BFBr₂. The gas is bound as an adduct, by its B to the surface's F. Its own record lists a doubt.", "r²SCAN+rVV10": -1.62, "HSE06-D3(BJ)": -1.7, "rev-vdW-DF2": -1.49, "RPBE": -0.71, "ωB97M-V": -1.55}, {"member": "HBr", "note": "F* + HBr → Br* + HF.", "r²SCAN+rVV10": -0.42, "HSE06-D3(BJ)": -0.33, "rev-vdW-DF2": -0.33, "RPBE": 0.12, "ωB97M-V": -0.36}, {"member": "SiBr₄", "note": "F* + SiBr₄ → Br* + SiFBr₃.", "r²SCAN+rVV10": -0.5, "HSE06-D3(BJ)": -0.55, "rev-vdW-DF2": -0.38, "RPBE": 0.36, "ωB97M-V": -0.49}], "agreement": {"margin": 0.03, "all methods but RPBE": {"on_each_member's_sign": {"agree": 3, "disagree": 0}, "on_each_pair's_order": {"agree": 3, "disagree": 0}}, "all methods": {"on_each_member's_sign": {"agree": 1, "disagree": 2}, "on_each_pair's_order": {"agree": 2, "disagree": 1}}, "HSE06-D3(BJ) against r²SCAN+rVV10": {"on_each_member's_sign": {"agree": 3, "disagree": 0}, "on_each_pair's_order": {"agree": 3, "disagree": 0}, "mean_difference": -0.0133, "mean_absolute_difference_as_percent_of_the_mean_size": 8.7, "mean_absolute_difference_in_changes_between_members_as_percent_of_their_mean_size": 14.2}, "rev-vdW-DF2 against r²SCAN+rVV10": {"on_each_member's_sign": {"agree": 3, "disagree": 0}, "on_each_pair's_order": {"agree": 3, "disagree": 0}, "mean_difference": 0.113, "mean_absolute_difference_as_percent_of_the_mean_size": 13.4, "mean_absolute_difference_in_changes_between_members_as_percent_of_their_mean_size": 3.3}, "ωB97M-V against r²SCAN+rVV10": {"on_each_member's_sign": {"agree": 3, "disagree": 0}, "on_each_pair's_order": {"agree": 3, "disagree": 0}, "mean_difference": 0.0467, "mean_absolute_difference_as_percent_of_the_mean_size": 5.5, "mean_absolute_difference_in_changes_between_members_as_percent_of_their_mean_size": 5.0}, "RPBE against r²SCAN+rVV10": {"on_each_member's_sign": {"agree": 1, "disagree": 2}, "on_each_pair's_order": {"agree": 2, "disagree": 1}, "mean_difference": 0.77, "mean_absolute_difference_as_percent_of_the_mean_size": 90.9, "mean_absolute_difference_in_changes_between_members_as_percent_of_their_mean_size": 30.8}}}, {"quantity": "the reaction energy, in eV", "methods_and_checks": ["A model of a step in thermal atomic layer etching. Materials and reagents are varied systematically, so this pair needn't be a known or workable etch. A star marks what is bound to the surface. Each gas is the one written molecule, though some would condense or form dimers, as those of Al and Ga do strongly. Plane-wave PAW DFT on slabs in the DFT code, with no zero-point terms. A learned potential proposed the structures, r²SCAN+rVV10 converged them, and any other method is a single point on those. This sort missed our check against the temperatures at which chlorosilanes begin to exchange Cl for F on fluoride powders, which tests only an order. Over 14 cases, the path's highest point over the free reagent in r²SCAN+rVV10 put 16 of 22 like pairs (73%) in the measured order, where the mark was 75% and chance gives 50%. No other reagent or sort of surface was tested. Si(CH₃)₄, which doesn't react, lay above SiCl₄ on 5 of the 5 fluorides that have both values, where the mark was 5 of 6. No single step's measured barrier was found. RPBE has no dispersion term, so can put a state that dispersion binds, as it does a large adsorbed molecule, far too high. The methods' agreement is therefore also counted without it. A search with twice the effort and another seed led DFT to a highest saddle or a product over 0.1 eV lower in 8 of 28 repeated cases (by up to 1.19 eV), and to another sort of outcome in 3. On bare oxides alone, it found a lower one in 4 of 7. "], "members": [{"member": "BBr₃", "note": "F* + BBr₃ → Br* + BFBr₂. Its own record lists a doubt.", "r²SCAN+rVV10": -1.19, "HSE06-D3(BJ)": -1.27, "rev-vdW-DF2": -1.18, "RPBE": -0.99, "ωB97M-V": -1.21}, {"member": "HBr", "note": "F* + HBr → Br* + HF.", "r²SCAN+rVV10": -0.5, "HSE06-D3(BJ)": -0.66, "rev-vdW-DF2": -0.54, "RPBE": -0.37, "ωB97M-V": -0.51}, {"member": "SiBr₄", "note": "F* + SiBr₄ → Br* + SiFBr₃.", "r²SCAN+rVV10": -1.05, "HSE06-D3(BJ)": -1.07, "rev-vdW-DF2": -1.02, "RPBE": -0.83, "ωB97M-V": -1.04}], "agreement": {"margin": 0.03, "all methods but RPBE": {"on_each_member's_sign": {"agree": 3, "disagree": 0}, "on_each_pair's_order": {"agree": 3, "disagree": 0}}, "all methods": {"on_each_member's_sign": {"agree": 3, "disagree": 0}, "on_each_pair's_order": {"agree": 3, "disagree": 0}}, "HSE06-D3(BJ) against r²SCAN+rVV10": {"on_each_member's_sign": {"agree": 3, "disagree": 0}, "on_each_pair's_order": {"agree": 3, "disagree": 0}, "mean_difference": -0.0867, "mean_absolute_difference_as_percent_of_the_mean_size": 9.5, "mean_absolute_difference_in_changes_between_members_as_percent_of_their_mean_size": 20.3}, "rev-vdW-DF2 against r²SCAN+rVV10": {"on_each_member's_sign": {"agree": 3, "disagree": 0}, "on_each_pair's_order": {"agree": 3, "disagree": 0}, "mean_difference": 0.0, "mean_absolute_difference_as_percent_of_the_mean_size": 2.9, "mean_absolute_difference_in_changes_between_members_as_percent_of_their_mean_size": 10.1}, "ωB97M-V against r²SCAN+rVV10": {"on_each_member's_sign": {"agree": 3, "disagree": 0}, "on_each_pair's_order": {"agree": 3, "disagree": 0}, "mean_difference": -0.00667, "mean_absolute_difference_as_percent_of_the_mean_size": 1.5, "mean_absolute_difference_in_changes_between_members_as_percent_of_their_mean_size": 4.3}, "RPBE against r²SCAN+rVV10": {"on_each_member's_sign": {"agree": 3, "disagree": 0}, "on_each_pair's_order": {"agree": 3, "disagree": 0}, "mean_difference": 0.183, "mean_absolute_difference_as_percent_of_the_mean_size": 20.1, "mean_absolute_difference_in_changes_between_members_as_percent_of_their_mean_size": 13.0}}}]}